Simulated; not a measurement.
{"formula": "Ca2Rh3PdSn4", "space_group": "P-4m2", "property": "plasma frequency and Fermi velocity", "method": {"name": "r²SCAN", "program": "The DFT code and BoltzTraP2 26.3.1", "known_error": "In our tests on 28 metals, its plasma frequencies missed the measured ones by 13% in the median and were mostly too high, most of all in the magnets Fe and FeSn, at 1.7 and 2.6 times the measured."}, "notes": ["BoltzTraP2 interpolated the bands from 1507 irreducible k-points. The sums over the Fermi surface are at 300 K, without spin–orbit coupling. The plasma frequency is Drude's, unscreened. All electrons are taken to have one mean free path λ, which isn't calculated. Correlations that make electrons heavier are left out."], "values": {"plasma_frequency_eV": 4.07, "rms_fermi_velocity_1e5_m_per_s": 4.49, "resistivity_times_mean_free_path_1e-16_ohm_m2": 14.2, "lowest_plasma_frequency_eV": 3.11, "highest_plasma_frequency_eV": 4.47, "resistivity_times_mean_free_path_along_best_axis_1e-16_ohm_m2": 11.7, "resistivity_times_mean_free_path_along_worst_axis_1e-16_ohm_m2": 25.0}, "structure": {"cell": {"a": 4.509, "c": 10.624}, "sites": [["Ca", "2g", 0, 0.5, 0.2461], ["Rh", "1a", 0, 0, 0], ["Rh", "2g", 0, 0.5, 0.6301], ["Pd", "1b", 0.5, 0.5, 0], ["Sn", "1c", 0.5, 0.5, 0.5], ["Sn", "1d", 0, 0, 0.5], ["Sn", "2g", 0, 0.5, 0.8719]], "relaxed_in": "r²SCAN", "starting_structure": "a calculated one from the Alexandria database"}, "ground_state": {"method": "r²SCAN", "program": "dft", "energy_above_hull_meV_per_atom": 29, "magnetic_order": "none"}, "notes_on_the_results": {"notes": ["The plasma frequency is 4.47 eV in the ab plane and 3.11 along c, with a root mean square of 4.07. On their own k-mesh, these sums have 0.68 states per eV and atom at the Fermi level.", "The resistivity times λ is 11.7 × 10⁻¹⁶ Ω m² in the ab plane and 25.0 along c, with a harmonic mean of 14.2."]}, "run_times": {"this_property": ["r²SCAN single point with band energies (10 atoms, 196 k-points, bands at 42 k-points): 27 s on 4 vCPUs (AMD EPYC).", "r²SCAN single point with band energies, 9 runs (10 atoms, 196 k-points): from 13 s (bands at 105 k-points) to 39 s (bands at 320 k-points) on 16 vCPUs (AMD EPYC), summing to 4.8 min.", "BoltzTraP2, band interpolation and Boltzmann transport, 5 runs (10 atoms): from 5 s (9 bands, 42 irreducible k-points) to 24 s (10 bands, 1,507 irreducible k-points) on 4 vCPUs (AMD EPYC), summing to 53 s.", "Together these used 82 vCPU-minutes."]}}